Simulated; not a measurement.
{"formula": "Mg10TiSnO8(BO3)4", "space_group": "C2/m", "property": "band gap", "method": {"name": "HSE06, without phonons or spin–orbit coupling, but for the values that name the coupling", "program": "dft"}, "notes": ["Whether the gap is direct is left open, since the calculated cell is nearly 2 copies of a smaller one, whose bands it folds together.", "The change that spin–orbit coupling makes to the gap is from HSE06 made self-consistent with it."], "values": {"band_gap_eV": 5.22, "gap_type": null, "least_direct_gap_eV": null, "band_gap_with_spin_orbit_eV": 5.22}, "structure": {"cell": {"a": 18.596, "b": 6.065, "c": 15.418, "beta": 126.89}, "sites": [["Mg", "4g", 0, 0.24, 0], ["Mg", "4h", 0, 0.2482, 0.5], ["Mg", "4i", 0.0601, 0, 0.3823], ["Mg", "4i", 0.1776, 0, 0.1192], ["Mg", "4i", 0.2426, 0, 0.9977], ["Mg", "4i", 0.2465, 0, 0.4993], ["Mg", "8j", 0.1383, 0.2546, 0.7812], ["Mg", "8j", 0.1416, 0.2476, 0.2831], ["Ti", "4i", 0.4371, 0, 0.6134], ["Sn", "4i", 0.3222, 0, 0.8841], ["B", "4i", 0.0394, 0, 0.8577], ["B", "4i", 0.1799, 0, 0.637], ["B", "4i", 0.3159, 0, 0.3596], ["B", "4i", 0.4553, 0, 0.1404], ["O", "4i", 0.0468, 0, 0.2386], ["O", "4i", 0.0528, 0, 0.9561], ["O", "4i", 0.0941, 0, 0.5421], ["O", "4i", 0.1117, 0, 0.8532], ["O", "4i", 0.1896, 0, 0.7346], ["O", "4i", 0.2409, 0, 0.3578], ["O", "4i", 0.2562, 0, 0.6422], ["O", "4i", 0.3081, 0, 0.2651], ["O", "4i", 0.3814, 0, 0.1395], ["O", "4i", 0.4026, 0, 0.4586], ["O", "4i", 0.4481, 0, 0.0451], ["O", "4i", 0.4589, 0, 0.7615], ["O", "8j", 0.0163, 0.2679, 0.6426], ["O", "8j", 0.1228, 0.2539, 0.1439], ["O", "8j", 0.1532, 0.2641, 0.4244], ["O", "8j", 0.2321, 0.257, 0.0776]], "relaxed_in": "r²SCAN", "starting_structure": "a calculated one from the Materials Project"}, "ground_state": {"method": "r²SCAN", "program": "dft", "energy_above_hull_meV_per_atom": 0, "band_gap_eV": 3.85, "band_gap_with_spin_orbit_eV": 3.85, "magnetic_order": "none"}, "notes_on_the_results": {"notes": ["The remaining notes are on the crystal's structure and ground state.", "The crystal's relaxation began in space group P-1 with 72 atoms in the primitive cell, and ended within 0.03 Å of the higher symmetry of space group C2/m."], "on_the_method": {"known_error": "In our tests on 35 oxides of early transition metals to which it gave over 4 eV, HSE06's gap was always wider than the measured one, mostly an edge of absorption, by 1.0 eV on average."}}, "run_times": {"this_property": ["HSE06 single point with band energies (72 atoms, 12 k-points, bands at 8 k-points): 90 s on 32 vCPUs (Intel Xeon).", "HSE06 single point with band energies (72 atoms, 6 k-points, bands at 2 k-points): 45 s on 16 vCPUs (AMD EPYC).", "HSE06+SOC single point with band energies (72 atoms, 6 k-points, bands at 2 k-points): 4.1 min on 32 vCPUs (Intel Xeon).", "Together these used 3.2 vCPU-hours."]}}